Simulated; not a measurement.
{"formula": "CoTiTeO6", "space_group": "P-31c", "property": "relaxed structure and formation energy", "method": {"name": "r²SCAN+U (U = 2.3 eV on Co and 1.4 eV on Ti)", "program": "dft", "known_error": "On oxides and halides with a U in our tests, it missed measured formation enthalpies by 0.03 eV per atom and volumes by 1% on average. Its competing phases and elements may have used one too. Put on one zero, their energies agreed within 0.13 meV per atom in nine of ten, but about one magnetic run in fifty ended in another state."}, "notes": ["A learned potential took the relaxation's first steps, and DFT finished it. No distortion of lower symmetry was looked for, except any that an order of spins or orbitals brings, so the crystal may be unstable against one.", "The values with spin–orbit coupling rest on a further run, with no atom moved and the spins started along c. All the others leave it out.", "The hull is built from a list of measured and predicted phases of these elements, in the same method. Most of those were relaxed by a learned potential and then loosely by DFT, which in a few left the potential's cell as it was.", "The energies of the metals with a U, and of O₂, F₂ and Cl₂, each have a shift that is fitted to measured formation enthalpies.", "The formation energy is relative to Co's fitted energy, Ti's fitted energy, trigonal Te and O₂'s fitted energy.", "Our list of phases has no other structure of this formula, so none was compared.", "In our tests on oxides, the gap in r²SCAN with a U missed measured ones by 0.5 eV on average, and was about as often too wide as too narrow.", "r²SCAN+U can choose the wrong magnetic order, or give one to a crystal that really has none."], "caution": "Some of these results are doubtful; see the notes after them.", "values": {"formation_energy_eV_per_atom": -1.888, "energy_above_hull_meV_per_atom": 51, "band_gap_eV": 2.65, "gap_is_direct": false, "least_direct_gap_eV": 2.79, "density_g_per_cm3": 5.47, "volume_Å3_per_atom": 11.14, "magnetic_order": "antiferromagnetic", "kind_of_order_is_decided_in_this_method": true, "net_moment_μB_per_formula_unit": 0.0, "formation_energy_with_spin_orbit_eV_per_atom": -1.88, "band_gap_with_spin_orbit_eV": 2.65, "dimensions_of_bonding": 3, "is_polar": false, "nearest_neighbours_Å": {"Te–O": 1.93, "Ti–O": 1.97, "Co–O": 2.16}, "neighbours": {"Co": "6 O at 2.16 Å [CoO₆ octahedron]", "Ti": "6 O at 1.97 Å [TiO₆ octahedron, angles 81 to 95°]", "Te": "6 O at 1.93 Å [TeO₆ octahedron, angles 83 to 94°]", "O": "1 Te at 1.93 Å, 1 Ti at 1.97 Å and 1 Co at 2.16 Å"}, "shortest_distances_of_other_pairs_Å": {"Co–Ti": 3.69}, "lowest_mixture_of_other_formulas": [{"formula": "CoTeO4", "space_group": "P2_1/c", "share_of_atoms": 0.667, "formation_energy_eV_per_atom": -1.258, "structure_is_from": "the Materials Project"}, {"formula": "TiO2", "space_group": "I4_1/amd", "share_of_atoms": 0.333, "formation_energy_eV_per_atom": -3.301, "structure_is_from": "the Materials Project"}], "energy_above_that_mixture_meV_per_atom": 51}, "structure": {"cell": {"a": 5.093, "c": 8.925}, "sites": [["Co", "2b", 0, 0, 0], ["Ti", "2c", "1/3", "2/3", 0.25], ["Te", "2d", "2/3", "1/3", 0.25], ["O", "12i", 0.006, 0.358, 0.6333]], "relaxed_in": "r²SCAN+U (U = 2.3 eV on Co and 1.4 eV on Ti)", "before_relaxation": {"source": "a calculated one from the Alexandria database", "space_group": "P-31c", "cell": {"a": 5.138, "c": 9.054}, "sites": [["Co", "2b", 0, 0, 0], ["Ti", "2c", "1/3", "2/3", 0.25], ["Te", "2d", "2/3", "1/3", 0.25], ["O", "12i", 0.0041, 0.3563, 0.6333]]}}, "notes_on_the_results": {"notes": ["Through its 6 O, Co shares corners with 6 Ti and 6 Te. Through its 6 O, Ti shares edges with 3 Te, and corners with 6 Co. Through its 6 O, Te shares edges with 3 Ti, and corners with 6 Co.", "The TiO₂ in the mixture lies 8 meV per atom below its usual form, which is in space group P4_2/mnm (COD 9001681).", "Occupations of the d shells' natural orbitals, out of 1 for each spin, with U = 2.3 eV on Co and 1.4 eV on Ti: Co, majority 1.00 × 3, 0.99 × 2 and minority 0.99 × 2, 0.09 × 2, 0.03; Ti, 0.30 × 2, 0.16 × 2, 0.15 in both spins.", "The electrons with a U may settle in several states, and this is the lowest that a search found in this cell.", "The band gap is indirect, from M to Γ. The least direct gap lies at Γ."]}, "run_times": {"relaxation_and_ground_state": ["The learned potential PET-OMat, first guess at the structure, which DFT may not use (18 atoms): 9 s on 4 vCPUs (AMD EPYC).", "r²SCAN+U single point, 10 runs (18 atoms): from 8 s (48 k-points, light settings) to 17 s (96 k-points, spin-polarised, light settings) on 4 vCPUs (AMD EPYC), summing to 2.1 min.", "r²SCAN+U single point, 7 runs (spin-polarised): from 10 s (36 atoms, 24 k-points, light settings) to 53 s (72 atoms, 24 k-points, light settings) on 16 vCPUs (AMD EPYC), summing to 2.7 min.", "r²SCAN+U search for the lowest filling of the orbitals, 2 runs (18 atoms, 18 k-points, spin-polarised, light settings): 14 to 93 s each on 4 vCPUs (AMD EPYC).", "r²SCAN+U relaxation (18 atoms, 48 k-points, spin-polarised, 6 steps): 10 s on 16 vCPUs (AMD EPYC).", "r²SCAN+U single point with band energies, 2 runs (18 atoms, 320 k-points, spin-polarised): 18 s (bands at 14 k-points) and 20 s (bands at 72 k-points) on 16 vCPUs (AMD EPYC).", "r²SCAN+U single point with band energies (18 atoms, 48 k-points, bands at 10 k-points, spin-polarised): 13 s on 4 vCPUs (AMD EPYC).", "r²SCAN+U+SOC single point with band energies (18 atoms, 48 k-points, bands at 10 k-points): 68 s on 16 vCPUs (AMD EPYC).", "Together these used 91 vCPU-minutes."]}}